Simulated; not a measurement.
{"film": "amorphous In–Ga–Zn oxide (In:Ga:Zn = 1:2:1)", "defect": "an oxygen vacancy", "method": "Plane-wave PAW DFT in VASP 6.6.1, with the potentials In_d, Ga_d_GW, Zn, O and H, at 450 eV, in a periodic amorphous cell of about 72 metal atoms, made self-consistent at the one k-point (¼, ¼, ¼). Each run begins with a rough one in PBEsol, which in a charged cell gives a BRMIX warning, as it starts from neutral atoms. Every run is a single point at a structure that r²SCAN relaxed in our DFT code, in a cell that a learned potential had quenched. A defect's structure is a minimum from a search about one site. It needn't be the lowest there, nor its charge the stable one. The cell has one defect for about 100 O, and a uniform background cancels any charge. Its O are matched to the perfect film's by the least movement, which also names any vacant site, and a distance from the defect is from the nearest of that site and its H. The O K edge is the absorption of X-rays by one O's 1s electron, in the dipole approximation, as the mean of three polarisations. The cell is made self-consistent, without spin, with a whole 1s electron or half of one taken from that O and from the cell, in the meta-GGA r²SCAN or LAK. With that density held, the empty levels are found at four special k-points. A line's energy is its level, plus the cost in total energy of the whole hole in the same functional, plus one constant for each method, which puts crystalline ZnO's highest peak at 537.6 eV, the median of seven published spectra, which span 1.1 eV. Lines are Gaussians, 1 eV wide at half height, and there are no vibrations or excitations of a second electron. Everything is for 528 to 548 eV. The edge is where the cross-section first reaches 0.25 Mb, the mean energy is weighted by it, and a peak is a maximum that stands out by 3% of the highest. An initial-state shift is the depth of r²SCAN's 1s level with no hole, less the mean in the perfect cell. For that, the levels of the half of the atoms that lie furthest from the defect are aligned with the perfect cell's. The O is the hydroxyl's, or at a vacancy the one within 4 Å whose level the vacancy changes most, up or down. It's compared with the O at the same site of the perfect film. A film's spectrum would be the mean over all its O. In, Ga and Zn count as bonded to O within 2.65, 2.35 and 2.5 Å, and to H within 2.45, 2.2 and 2.25, and H to O within 1.3.", "film's_making": "The film is modelled by 8 cubic, periodic and stoichiometric cells of 171 atoms, with no surface and no hydrogen of their own. A learned potential cooled each from a melt, at 10 K/ps from 1,900 to 700 K, at no pressure. r²SCAN relaxed the cells to zero pressure, though a cube keeps a shear stress of about 1 GPa, and aged them: it put a vacancy (neutral, and +2) or a proton at each O, or a hydride beside each metal atom, relaxed, undid that and relaxed again, and kept any form that was over 0.04 eV lower with no O–O or metal–metal bond. A wider search can still find lower ones. A sputtered or ALD film isn't made so, and its structure may differ.", "known_errors": "At three sites in r²SCAN with a whole hole, a 3×3×3 mesh in place of the four k-points changed the cross-section by 1% on average, and moved the edge and peaks by at most 0.1 eV, though a faint peak can come or go. No larger cell was tried, and no second code has repeated a spectrum.", "lab_check": "Six measured peaks of crystalline β-Ga₂O₃, In₂O₃ and Mg(OH)₂ were compared with our nearest ones. On the scale that we had fixed beforehand, from the highest peaks of ZnO and MgO, r²SCAN's with a whole hole were 1.0 eV off on average, or 30% of the peaks' spacing, which misses our bar of 15%. That matched different peaks of MgO, so after seeing the spectra we set the scale here on ZnO alone. On it the miss is 0.5 eV (15%) with a whole hole in either functional, which is no fresh test. Half a hole does as well on the oxides, but gives no separate first peak in the hydroxide. The heights weren't checked, and we found no measured spectrum of a film like these or of a defect.", "series": "O K edges: oxygen vacancies in amorphous In–Ga–Zn oxide (In:Ga:Zn = 1:2:1)", "cell": {"name": "cell 6, site 161", "atoms_with_no_defect": "In18 Ga36 Zn18 O99", "side_Å": 13.02, "film's_density_g/cm³": 5.66}, "charge": "0", "metals_about_the_vacant_site_in_the_perfect_film": "InGaZn", "atoms_within_4_Å_of_the_defect_or_described_below,_by_their_numbers_in_this_cell,_xyz_in_Å": "the vacant site: 0.00 0.00 0.00; Ga 32: -1.57 0.30 -0.53; Zn 59: -0.48 -0.70 1.50; O 96: -0.84 1.99 -1.61; O 79: -0.12 0.77 2.66; In 15: 2.83 -0.21 -0.38; O 80: 2.15 1.39 -1.50; O 72: 2.01 -1.89 -1.26; Ga 37: 0.65 1.40 -2.66; O 142: 0.78 -2.12 2.19; Ga 18: -0.55 2.40 1.99; O 92: 2.74 -0.13 1.70; O 102: -2.42 -0.05 -2.25; O 74: -3.44 0.27 0.20; O 94: 0.53 -0.28 -3.43; O 85: -2.13 -1.44 2.38; Ga 20: 0.97 -1.97 -2.79; O 143: 0.54 3.43 0.89; O 161: -0.78 -2.45 -2.55; O 78: -2.06 2.83 0.94; Ga 40: 2.58 -1.84 2.36", "about_this_form": ["The film doesn't go back once this defect is undone, so its changes include a lasting rearrangement."], "O": "atom 72", "is": "the most changed O within 4 Å", "neighbours_(and_how_many_O_each_metal_has)": "Ga at 1.85 Å (4 O), Zn at 1.92 Å (4 O), In at 2.06 Å (4 O)", "from_the_defect_Å": 3.03, "in_the_perfect_film": "Ga at 1.83 Å (4 O), Zn at 1.89 Å (4 O), In at 2.08 Å (5 O)", "moved_from_there_Å": 0.06, "initial-state_shift_in_r²SCAN_eV": 0.61, "of_which_the_change_from_the_perfect_film_eV": 0.37, "absorption_in_the_perfect_film": {"cross-section_in_Mb_at_every_0.5_eV_from_528_eV": {"r²SCAN, whole hole": "0.00 0.00 0.00 0.00 0.00 0.00 0.02 0.08 0.24 0.49 0.68 0.79 0.77 0.81 0.92 0.94 0.95 1.03 0.98 0.85 0.74 0.66 0.60 0.60 0.56 0.45 0.37 0.31 0.28 0.26 0.28 0.32 0.33 0.34 0.37 0.38 0.37 0.38 0.39 0.40 0.39", "r²SCAN, half a hole": "0.00 0.00 0.00 0.00 0.00 0.01 0.04 0.13 0.28 0.40 0.51 0.63 0.68 0.76 0.86 0.94 1.07 1.16 1.19 1.13 0.99 0.88 0.85 0.84 0.75 0.60 0.48 0.41 0.35 0.35 0.40 0.41 0.40 0.40 0.41 0.41 0.42 0.43 0.44 0.43 0.42", "LAK, whole hole": "0.00 0.00 0.00 0.00 0.00 0.00 0.02 0.09 0.29 0.56 0.71 0.77 0.75 0.85 0.95 0.94 0.94 0.98 0.91 0.79 0.68 0.62 0.57 0.56 0.51 0.41 0.34 0.29 0.27 0.25 0.27 0.32 0.34 0.35 0.36 0.36 0.36 0.37 0.38 0.39 0.38"}, "peaks_in_eV_(and_Mb)": {"r²SCAN, whole hole": "533.6 (0.80), 536.6 (1.03)", "r²SCAN, half a hole": "537.0 (1.19)", "LAK, whole hole": "536.4 (0.98)"}, "edge_eV": {"r²SCAN, whole hole": 532.03, "r²SCAN, half a hole": 531.91, "LAK, whole hole": 531.93}, "mean_energy_eV": {"r²SCAN, whole hole": 538.52, "r²SCAN, half a hole": 538.85, "LAK, whole hole": 538.42}}, "absorption_with_the_defect": {"cross-section_in_Mb_at_every_0.5_eV_from_528_eV": {"r²SCAN, whole hole": "0.00 0.00 0.00 0.00 0.00 0.01 0.07 0.20 0.31 0.51 0.67 0.79 0.86 0.90 0.89 0.82 0.82 0.86 0.90 0.84 0.70 0.61 0.64 0.64 0.55 0.41 0.34 0.33 0.34 0.32 0.28 0.30 0.34 0.39 0.44 0.41 0.38 0.36 0.36 0.38 0.40", "r²SCAN, half a hole": "0.00 0.00 0.00 0.00 0.00 0.01 0.07 0.22 0.40 0.48 0.52 0.67 0.85 0.91 0.87 0.87 0.89 0.96 1.08 1.11 0.94 0.88 0.90 0.83 0.68 0.53 0.44 0.42 0.42 0.39 0.38 0.40 0.44 0.48 0.48 0.44 0.42 0.40 0.41 0.43 0.42", "LAK, whole hole": "0.00 0.00 0.00 0.00 0.00 0.01 0.09 0.20 0.34 0.58 0.71 0.78 0.83 0.90 0.87 0.81 0.81 0.83 0.85 0.80 0.66 0.57 0.61 0.60 0.50 0.38 0.32 0.31 0.33 0.31 0.28 0.30 0.34 0.40 0.44 0.40 0.37 0.35 0.35 0.38 0.38"}, "peaks_in_eV_(and_Mb)": {"r²SCAN, whole hole": "534.7 (0.91), 537.0 (0.90), 539.2 (0.65), 545.0 (0.44)", "r²SCAN, half a hole": "534.4 (0.91), 537.3 (1.13), 544.6 (0.49)", "LAK, whole hole": "534.6 (0.90), 536.9 (0.85), 539.2 (0.62), 544.9 (0.44)"}, "edge_eV": {"r²SCAN, whole hole": 531.74, "r²SCAN, half a hole": 531.59, "LAK, whole hole": 531.72}, "mean_energy_eV": {"r²SCAN, whole hole": 538.5, "r²SCAN, half a hole": 538.77, "LAK, whole hole": 538.42}}, "change_from_the_perfect_film_eV": {"edge": {"r²SCAN, whole hole": -0.29, "r²SCAN, half a hole": -0.32, "LAK, whole hole": -0.21}, "mean energy": {"r²SCAN, whole hole": -0.02, "r²SCAN, half a hole": -0.09, "LAK, whole hole": 0.0}}, "run_times": ["r²SCAN ground state, with core levels and field gradients, in VASP, 2 runs (170 to 171 atoms): 738 to 1,251 s each on 16 vCPUs (AMD EPYC, Intel Xeon).", "r²SCAN single point with a core hole, and its absorption at that density, in VASP, 2 runs (170 to 171 atoms): 2,192 to 2,877 s each on 16 vCPUs (Intel Xeon).", "r²SCAN single point with half a core hole, and its absorption at that density, in VASP, 2 runs (170 to 171 atoms): 2,494 to 2,537 s each on 16 vCPUs (AMD EPYC).", "LAK single point with a core hole, and its absorption at that density, in VASP, 2 runs (170 to 171 atoms): 2,837 to 2,958 s each on 16 vCPUs (AMD EPYC).", "LAK ground state, with core levels and field gradients, in VASP, 2 runs (170 to 171 atoms): 864 to 949 s each on 16 vCPUs (AMD EPYC, Intel Xeon)."]}